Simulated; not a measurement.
{"formula": "V4Cr3", "space_group": "R-3m", "property": "magnetic ordering temperature, exchange couplings and magnons", "method": {"name": "r²SCAN linear response, with a classical Monte Carlo", "program": "The DFT code and UppASD 6.0.2"}, "notes": ["The spins are turned slightly, with all the electrons free to relax, and the energy is mapped on E = −Σ J e·e over pairs of unit vectors, so a positive J favours parallel spins.", "The Curie–Weiss temperature is much rougher than an ordering temperature, and can have the wrong sign where couplings compete.", "A coupling's neighbours are the number of such pairs that an atom of its first site has, on average.", "An element's sites are numbered as they come in the structure.", "The remaining notes are on the crystal's structure and ground state.", "r²SCAN can give a metal moments that are too large, or that the real one lacks, and can choose the wrong order."], "caution": "Some of these results are doubtful; see the notes after them.", "structure": {"cell": {"a": 4.081, "c": 18.394}, "sites": [["V", "6c", 0, 0, 0.2871], ["V", "6c", 0, 0, 0.4288], ["Cr", "3a", 0, 0, 0], ["Cr", "6c", 0, 0, 0.1422]], "relaxed_in": "r²SCAN", "starting_structure": "a calculated one from the Alexandria database"}, "values": {"neel_temperature_K": 775, "mean_field_temperature_K": 1540, "curie_weiss_temperature_K": -1840, "model_keeps_the_order": true, "magnon_bandwidth_meV": 688, "fastest_magnon_speed_km_per_s": 52, "mean_spins_with_what_they_induce_μB": {"V1": 0.23, "V2": 1.1, "Cr2": 1.4}, "chief_couplings": [{"pair": "V2–Cr2", "distance_Å": 2.51, "neighbours": 3, "spins": "opposed", "J_meV": -71.4}, {"pair": "V2–Cr2", "distance_Å": 2.94, "neighbours": 3, "spins": "parallel", "J_meV": -10.9}, {"pair": "V2–Cr2", "distance_Å": 4.97, "neighbours": 3, "spins": "parallel", "J_meV": 5.9}, {"pair": "Cr2–Cr2", "distance_Å": 2.52, "neighbours": 3, "spins": "opposed", "J_meV": -125.1}, {"pair": "Cr2–Cr2", "distance_Å": 4.08, "neighbours": 6, "spins": "parallel", "J_meV": -11.7}, {"pair": "Cr2–Cr2", "distance_Å": 5.23, "neighbours": 1, "spins": "opposed", "J_meV": 11.5}, {"pair": "V1–V2", "distance_Å": 2.52, "neighbours": 3, "spins": "opposed", "J_meV": -2.3}, {"pair": "V1–V2", "distance_Å": 2.61, "neighbours": 1, "spins": "parallel", "J_meV": -2.4}, {"pair": "V2–V2", "distance_Å": 2.62, "neighbours": 1, "spins": "opposed", "J_meV": -11.9}, {"pair": "V1–Cr2", "distance_Å": 2.67, "neighbours": 1, "spins": "opposed", "J_meV": -9.5}, {"pair": "V1–Cr2", "distance_Å": 4.19, "neighbours": 3, "spins": "opposed", "J_meV": 4.1}]}, "ground_state": {"method": "r²SCAN", "program": "dft", "energy_above_hull_meV_per_atom": null, "magnetic_order": "antiferromagnetic"}, "notes_on_the_results": {"notes": ["The state that began with all its spins parallel has lost its moments, and lies 16 meV per spin above this order in r²SCAN, which is far less than parallel spins do in the model. So its spins don't follow the model, and none of these values can be relied on.", "In this calculation it is a metal. The spins of V1 are given the atoms' own moments, by Hirshfeld's partitioning, since the DFT code's figure for the moment that turns with each is much smaller, or of the other sign. The magnons depend on that choice, and are rough.", "All of one atom's couplings add up to: V1 +13.7, V2 +200, Cr2 +503 meV. In such a sum each counts as positive where it favours this order. The model fades them out between 12 and 24 Å, and each sum is of the faded ones, though the chief couplings are given whole. In the model, parallel spins lie 262 meV per spin above this order, with the structure held.", "This order isn't quite stable in the model, but cooling it in UppASD finds nothing that is lower by a thousandth of its energy.", "Near its ordering temperature its more weakly coupled spins have lost most of their order, which loosens the ties among the rest. So that temperature is from a second Monte Carlo, on a larger sample that is shaped for the stiffness left there. It is only an estimate, and may be the temperature at which the order spreads across one of that sample's layers. In one direction its order has next to no stiffness, since its layers or chains are hardly coupled or since couplings cancel, and a lone layer or chain of such spins never quite orders. So the Monte Carlo's figure is only an estimate: the temperature at which the order spreads across the finite sample that was simulated, or across one of its layers. Whether and where the real crystal orders would depend on its anisotropy and on quantum fluctuations, which are left out. Couplings that oppose this order cancel 36% of those that favour it. The Monte Carlo's figure is sensitive to errors in that share.", "The magnons are from linear spin-wave theory without anisotropy. The long waves' speed in the slowest direction couldn't be settled. The higher magnons would be broadened by the electrons' spin flips.", "The response is on a k-mesh of 1,323 points, with a smearing of 0.1 eV.", "A metal's distant couplings converge slowly. In our test on 142 metals of up to 16 atoms, by the force theorem, a k-mesh 1.5 times as fine, with the couplings faded out by 36 Å, changed the mean-field temperature by a median 1%. It changed those stiffnesses and magnon speeds that we would give as values by a median 3%, and one in ten by over 14%, and it reversed the order's stability against small turns in 9 of the metals.", "The remaining notes are on the crystal's structure and ground state.", "The energy above the hull isn't given, since it didn't pass our checks."]}, "run_times": {"this_property": ["r²SCAN single point (7 atoms, 196 k-points, spin-polarised, light settings): 14 s on 4 vCPUs (Intel Xeon).", "r²SCAN single point with exchange couplings (7 atoms, 1,323 k-points, spin-polarised): 40 min on 8 vCPUs (Intel Xeon).", "UppASD, classical Heisenberg Monte Carlo temperature scan with the model's ground state and spin waves (6 spins and 11,749 couplings per cell, supercells of some thousands of spins): 35 min on 4 vCPUs (AMD EPYC).", "UppASD, classical Heisenberg Monte Carlo temperature scan on a larger sample (a supercell of some tens of thousands of spins): 37 min on 16 vCPUs (AMD EPYC).", "Together these used 17 vCPU-hours."]}}